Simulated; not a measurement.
{"material": "amorphous Ta₈₉Y₁₁ oxide", "nominal_atomic_percent": {"O": 70.5, "Ta": 26.25, "Y": 3.24}, "how_its_cells_were_made": "The learned potential PET-MAD-S 1.6 cooled 6 melts of about 102 atoms (starting temperature 4100 to 4500 K) at 91 to 99 K/ps, with its pressure corrected to DFT's, to 45% of their starting temperature, and then to 300 K in a few ps. VASP, in r²SCAN+rVV10 without spin, then relaxed each glass's atoms and volume at 0 K. Springs kept the hot anions from pairing. So fast a quench leaves more disorder than a real glass has, and the composition may really crystallise or unmix.", "cells": 6, "density": {"method": "The volume that VASP's r²SCAN+rVV10 gave after the learned potential's quench.", "known_error": "It was 4% from the measured density (root mean square) in 45 oxide glasses and dense films.", "g_per_cm3": 7.34}, "thermal_conductivity": {"method": "Calculated by the harmonic theory of Allen and Feldman, in r²SCAN+rVV10 without spin, by our plane-wave PAW DFT code. That relaxed each cell's atoms again at its volume, to 0.003 eV/Å, and found its force constants by perturbation theory, at 500 eV and Γ. They were interpolated to 4×4×4 wavevectors, with the long-ranged forces of the Born charges. A mode's diffusivity sums its couplings to the others by the heat flux, and we gave that sum's delta function a Gaussian's standard deviation of 1 to 1.1 meV, which is four spacings of the lower half of the modes. The modes have Bose–Einstein statistics, and the structure is frozen at every temperature. Anharmonicity, the long free paths of sound waves, any electrons' heat and a film's interfaces are left out.", "known_error": "It usually reads low, and it failed its check on films. For about 55 bulk oxide glasses at room temperature, it gave a median 0.8 of the measured value, and 0.65 to 1.1 for eight in ten. About a quarter of those were measured as diffusivities, which we multiplied by our own heat capacities. For 19 oxide and nitride films the median was 0.8 too, but that range was 0.5 to 1.6, and it predicted the changes between one laboratory's films no better than assuming none. In–Zn and In–Ga–Zn oxides read 0.45 to 0.75, and no oxide of Hf or Zr could be checked. Other temperatures are nearly unchecked, and the cold values can be much lower still, as Si₃N₄'s was at 100 K.", "numerical_tests": "In tests on three to fourteen oxide cells each, other k-points, a higher cutoff or HSE06 moved the value at 300 K by under 2%. Twice the atoms moved Al₂O₃'s by 2%, and SiO₂'s by −1 ± 8%. VASP's force constants, with our own sum, agreed within 3% in two cells.", "cautions": ["Some of these results are doubtful; see the notes after them."], "at_300_k_w_per_m_k": 0.701, "its_standard_error_over_the_cells": 0.01, "by_cell_at_300_k_w_per_m_k": {"1": 0.695, "2": 0.72, "3": 0.727, "4": 0.73, "5": 0.638, "6": 0.695}, "thermal_diffusivity_at_300_k_mm2_per_s": 0.318, "by_temperature_w_per_m_k": {"100 K": 0.376, "150 K": 0.499, "200 K": 0.587, "250 K": 0.652, "300 K": 0.701, "400 K": 0.764, "500 K": 0.802, "600 K": 0.825}, "notes_on_the_results": {"cautions": ["In cells 3 and 5, some interpolated modes away from Γ are imaginary, and are left out."]}}, "minimum_thermal_conductivity": {"method": "Cahill and Pohl's formula, for comparison, with the speeds of sound from Voigt's averages of VASP's r²SCAN+rVV10 elastic constants. For those a learned potential proposed how the ions follow a strain.", "known_error": "For about 75 oxides and nitrides, the value at 300 K was a median 1.0 times the measured one, and 0.7 to 1.6 for eight in ten. Such cells' Young's moduli average about a fifth under the measured ones, so the speeds are probably a tenth low.", "longitudinal_and_transverse_speeds_km_per_s": [4.04, 2.13], "at_300_k_w_per_m_k": 0.74, "at_high_temperature_w_per_m_k": 0.8}, "thermodynamics": {"method": "Our harmonic sums over the same r²SCAN+rVV10 modes of our DFT code, at constant volume.", "known_error": "They weren't checked against measurements. They leave out anharmonicity, expansion, the glass transition and the configurational entropy.", "heat_capacity_j_per_g_k": {"100 K": 0.132, "150 K": 0.193, "200 K": 0.239, "250 K": 0.274, "300 K": 0.3, "400 K": 0.335, "500 K": 0.356, "600 K": 0.369}, "vibrational_entropy_at_300_k_j_per_k_and_mole_of_atoms": 20.7, "zero_point_energy_mev_per_atom": 70.7}, "vibrations": {"method": "Our sums over the same harmonic r²SCAN+rVV10 modes and Allen–Feldman diffusivities of our DFT code, with the cells pooled. A participation ratio is 1 where all atoms share a mode's energy equally.", "known_error": "They weren't checked against measurements. In four cells of various glasses, VASP's wavenumbers agreed within about 5 cm⁻¹ (root mean square). So small a cell describes the lowest band poorly, and overstates a localised mode's participation ratio.", "columns": ["per cent of the modes", "their mean diffusivity in mm²/s", "per cent of the conductivity at 300 K", "their mean participation ratio at Γ", "per cent of the infrared intensity at Γ, by the Born charges of every cell"], "by_wavenumber_per_cm": {"0 to 100": [11.3, 0.531, 25.2, 0.26, 0.8], "100 to 200": [18.3, 0.341, 25.4, 0.36, 4.8], "200 to 300": [16.6, 0.293, 18.4, 0.39, 12.6], "300 to 400": [13.3, 0.271, 12.3, 0.34, 14.1], "400 to 500": [11.7, 0.196, 6.8, 0.25, 12.6], "500 to 600": [7.3, 0.196, 3.5, 0.16, 16.0], "600 to 700": [8.3, 0.249, 4.1, 0.19, 22.0], "700 to 800": [4.3, 0.257, 1.8, 0.19, 9.6], "800 to 900": [4.3, 0.352, 1.9, 0.21, 4.7], "900 to 1000": [4.0, 0.182, 0.7, 0.14, 2.5], "1000 to 1100": [0.5, 0.047, 0.0, 0.06, 0.2]}}, "dielectric_response": {"method": "Perturbation theory in r²SCAN+rVV10 by our DFT code, on a shifted 2×2×2 mesh, with the ions' part from the harmonic modes at Γ. One soft mode can dominate that part in a cell, so these are medians over every cell.", "known_error": "These weren't themselves checked against measurements. In 356 oxide cells both constants were a median 2% above those of a method in VASP, whose static constant erred by about 25% against measured oxides. That one was 1.6 to 1.8 times too high for five of nine films with much La or Zr, and only 0.4 to 0.6 of the four highest measured constants, those of Nb₂O₅, SrTa₂O₆, LaLuO₃ and a bismuth borate.", "electronic_dielectric_constant": 4.27, "static_dielectric_constant": 19.2, "mean_born_charges_e": {"O": -2.48, "Ta": 6.15, "Y": 4.18}}, "run_times": ["r²SCAN+rVV10 relaxation, perturbation theory with a field and Allen–Feldman sums in our DFT code, 6 runs (101 to 102 atoms): 655 to 730 s each on 16 vCPUs (AMD EPYC, Intel Xeon)."]}